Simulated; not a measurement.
{"formula": "K2ZnSi2O6", "space_group": "C222_1", "property": "electric field gradients and quadrupole couplings", "method": {"name": "r²SCAN", "program": "dft", "known_error": "In our tests on 74 crystals, 83 quadrupole couplings of various elements lay typically 10% from the measured ones, and within 25% four times in five, though small ones can be far off."}, "notes": ["The gradients are for atoms at rest. Vzz is the tensor's principal value of largest size. A coupling is the size of eQVzz/h, for the isotope's tabulated quadrupole moment Q (Stone, IAEA, INDC(NDS)-0833, 2021). A site's number counts its element's sites in the structure's order.", "The remaining notes are on the crystal's structure and ground state.", "The gap in r²SCAN is typically 20 to 30% too narrow, by our tests."], "values": {"sites": {"K": {"Vzz_1e21_V_per_m2": 2.27, "asymmetry": 0.63, "isotope": "39K", "quadrupole_coupling_size_MHz": 3.31, "highest_NQR_line_MHz": 1.76}, "Zn": {"Vzz_1e21_V_per_m2": 2.7, "asymmetry": 0.31, "Vzz_axis": "at 88° to its shortest bond (to O)", "isotope": "67Zn", "quadrupole_coupling_size_MHz": 7.95, "highest_NQR_line_MHz": 2.34}, "Si": {"Vzz_1e21_V_per_m2": -3.22, "asymmetry": 0.43}, "O1": {"Vzz_1e21_V_per_m2": 6.78, "asymmetry": 0.64, "isotope": "17O", "quadrupole_coupling_size_MHz": 4.2, "highest_NQR_line_MHz": 1.18}, "O2": {"Vzz_1e21_V_per_m2": 7.87, "asymmetry": 0.17, "isotope": "17O", "quadrupole_coupling_size_MHz": 4.87, "highest_NQR_line_MHz": 1.45}, "O3": {"Vzz_1e21_V_per_m2": 6.12, "asymmetry": 0.27, "isotope": "17O", "quadrupole_coupling_size_MHz": 3.79, "highest_NQR_line_MHz": 1.12}, "O4": {"Vzz_1e21_V_per_m2": 5.4, "asymmetry": 0.39, "isotope": "17O", "quadrupole_coupling_size_MHz": 3.34, "highest_NQR_line_MHz": 0.975}}}, "structure": {"cell": {"a": 6.297, "b": 9.543, "c": 10.438}, "sites": [["K", "8c", 0.1089, 0.1736, 0.4248], ["Zn", "4b", 0, 0.8057, 0.25], ["Si", "8c", 0.1528, 0.4835, 0.637], ["O", "4a", 0.4844, 0, 0], ["O", "4b", 0, 0.451, 0.25], ["O", "8c", 0.1385, 0.0794, 0.8765], ["O", "8c", 0.2006, 0.3208, 0.6644]], "relaxed_in": "r²SCAN", "starting_structure": "a measured one from the Crystallography Open Database"}, "ground_state": {"method": "r²SCAN", "program": "dft", "energy_above_hull_meV_per_atom": 0, "magnetic_order": "none"}, "run_times": {"this_property": ["r²SCAN single point with electric field gradients (22 atoms, 144 k-points): 11 s on 16 vCPUs (AMD EPYC)."]}}